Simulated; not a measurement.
{"formula": "AgCd2GaS4", "space_group": "I-42m", "property": "piezoelectric response", "method": {"name": "r²SCAN, from the Berry phases and stresses of strained cells, the Born charges and the vibrations at Γ, at 0 K", "program": "dft", "known_error": "In our tests of r²SCAN on three crystals like wurtzite, d₃₃ was 2 to 20% from the measured one, and a soft crystal's coefficients, or those whose electrons' and atoms' parts largely cancel, can be much further off."}, "notes": ["The coefficients are the independent ones of one domain, in Voigt's notation, with x along a and y in the plane of a and b. e is for a held strain, and d for a free crystal.", "The remaining notes are on the crystal's structure and ground state.", "r²SCAN puts Cu's and Ag's filled d levels too high, so such a compound's gap is typically 0.6 to 1.1 eV too narrow, and can close."], "values": {"largest_longitudinal_e_C_per_m2": 0.34, "largest_longitudinal_d_pC_per_N": 6.3, "largest_shear_d_pC_per_N": 12.8, "size_of_hydrostatic_d_pC_per_N": 0.0, "largest_longitudinal_g_mV_m_per_N": 74.9, "largest_thickness_coupling_k2_percent": 1.4, "largest_shear_thickness_coupling_k2_percent": 5.0, "largest_clamped_film_e31f_C_per_m2": 0.36, "largest_harvesting_figure_GPa": 1.6, "e_C_per_m2": {"e14": -0.34, "e36": -0.21}, "d_pC_per_N": {"d14": -12.8, "d36": -7.3}, "elastic_constants_GPa": {"C11": 80.3, "C12": 56.8, "C13": 56.6, "C33": 74.7, "C44": 26.3, "C66": 28.4}}, "structure": {"cell": {"a": 5.829, "c": 11.036}, "sites": [["Ag", "2a", 0, 0, 0], ["Cd", "4d", 0, 0.5, 0.25], ["Ga", "2b", 0, 0, 0.5], ["S", "8i", 0.2292, 0.2292, 0.3834]], "relaxed_in": "r²SCAN", "starting_structure": "a calculated one from the Alexandria database"}, "ground_state": {"method": "r²SCAN", "program": "dft", "energy_above_hull_meV_per_atom": 1, "magnetic_order": "none"}, "notes_on_the_results": {"notes": ["The longitudinal e is largest in size along (x, y, z) = (0.58, 0.58, 0.58), at −0.34 C/m². Of that, +0.70 comes from the electrons with the atoms held, and −1.04 from the atoms' shifts.", "A plate's most nearly longitudinal thickness vibration has a coupling k² of up to 1.4%, with the plate's normal along (x, y, z) = (0.57, 0.57, 0.58). Along it, the static permittivity with the cell held is 9.1, and the stiffness against stretching is 100 GPa. A shear thickness vibration's k² is up to 5.0%, with the normal along the lattice's [110]. Its motion is along (x, y, z) = (0.00, 0.00, 1.00), with an e of 0.34 C/m² in size and a stiffness at zero field of 26.3 GPa. The static permittivity along that normal is 9.2.", "In a film that its substrate holds in the plane, the transverse coefficient e₃₁,f, which is the charge on its faces for a stretch in the plane, is up to 0.36 C/m² in size, with the film's normal along (x, y, z) = (0.56, 0.56, 0.61). With that normal, e₃₁,f is +0.36 C/m² for a stretch along (x, y, z) = (−0.43, −0.43, 0.79), against +0.29 for one across that. Of the +0.36, −0.65 comes from the electrons with the atoms held, and +1.01 from the atoms' shifts. The harvesting figure e₃₁,f²/ε is up to 1.6 GPa, with the normal along (x, y, z) = (0.56, 0.56, 0.61), where the film's relative permittivity is 9.3.", "In size, the largest longitudinal d is 6.3 pC/N, along (x, y, z) = (0.58, 0.58, 0.58). The largest voltage coefficient g of a plate with electrodes on its faces, which is d over the free crystal's permittivity, both along its normal, is 74.9 mV m/N, along (x, y, z) = (0.57, 0.57, 0.58). The largest shear coefficient of any cut is 12.8 pC/N in size, with the field along a, and the shear in the plane normal to the field. The crystal isn't polar, so an equal pressure on all sides gives no polarisation."]}, "run_times": {"this_property": ["r²SCAN DFPT Γ-point phonons, permittivity and Born charges with their ground state (8 atoms, 147 k-points, further k-points of its own for the field's response): 43 s on 16 vCPUs (AMD EPYC).", "r²SCAN single point with Berry-phase polarisation, 5 runs (8 atoms, 6×6×6 k-mesh): 30 to 48 s each on 4 vCPUs (AMD EPYC), summing to 3.3 min.", "Together these used 25 vCPU-minutes."]}}